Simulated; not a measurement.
{"step": "CH3CH2CH2CH2* → CH3CH2CH2CH* + H*", "face": "NiSi(111)", "about": "Part of a network of reactions for the thermal atomic layer deposition of NiSi on itself. The slab was cut from the crystal at rev-vdW-DF2's lattice (a = 5.156, b = 3.364, c = 5.600 Å), and is 8.2 Å thick, with its lowest 57% of atoms held and Ni and Si outermost. In rev-vdW-DF2 it had the lowest surface energy, by only 1 to 3%, of 39 endings of 9 low-index faces that aren't polar, each in its smallest cell, at chemical potentials midway between those of the film's equilibria with its two neighbouring solids. In rev-vdW-DF2's tests of this slab with Cl, CO and an adatom, a finer k-mesh than the energies' moved an energy of adsorption by up to 0.01 eV (0.8%), a wider cell (where the site was the same) by 0.009 eV (0.7%), and more held layers by 0.03 eV (2.3%), where the percentages are of those energies' mean size.", "method": "Plane-wave PAW DFT in our DFT code. rev-vdW-DF2 made the structures and vibrations, from starts that learned potentials proposed, and r²SCAN+rVV10, optB88-vdW and RPBE are single points on those structures. optB88-vdW is close kin to rev-vdW-DF2, so their agreement shows little, and RPBE has no dispersion, so it binds large fragments too weakly. A star marks what is adsorbed. Each fragment is alone in its cell on a clean face, where a film that grows is crowded and rough. Energies are electronic, with no zero-point energy unless they say so. The slab is Ni42Si48, with its lowest 51 atoms held, in a cell of 1.16 nm² by 27.5 Å, with a dipole correction. Its k-mesh is 2×2 shifted for structures and 3×3 shifted for energies, which are extrapolated from a Gaussian smearing of 0.2 eV. Each energy had a search for lower electronic states. rev-vdW-DF2's also tested for a magnet, and the other methods have spin only where it found one. Wavenumbers are with the slab held still, so by the reduced mass the stretch of a bond to one of its atoms is too low, by up to about half where that atom is much the lighter. Reactants and products are each at their lowest found, and apart, from runs that aren't among those timed here. Atoms count as bonded within 1.22 times the sum of their covalent radii plus 0.1 Å, and hollows of different stacking aren't told apart.", "search": "The learned potential PET-MAD began 18 scans and 40 guesses with the bonds half made, and refined the lowest, which it also tried at 24 other places. Another learned potential climbed from 32 copies of the lowest tops. DFT tried 3 of the lowest paths, and a lower one may exist. Moves between sites and conformers are taken to be faster than the step. One calculator jumped between all these structures, which is the likely cause of any warning on its trajectory's energy.", "known_errors": ["Against 15 barriers of small molecules on Ru, Rh, Ir and NiAl, derived from measurements (three are those of functionals that match molecular beams, one of them RPBE), the mean absolute error was 0.41 eV (46% of the mean size) in rev-vdW-DF2, 0.50 (55%) in r²SCAN+rVV10, 0.35 (39%) in optB88-vdW and 0.16 (18%) in RPBE. On average rev-vdW-DF2 put the 7 from the gas 0.56 eV (77%) too low, the 5 splittings on the surface 0.29 eV (31%) too low and the 3 recombinations 0.28 eV (22%) too high. In rev-vdW-DF2, 29 differences between them of over 0.2 eV (0.87 on average) were 58% off, and 86% had the right sign. So rev-vdW-DF2 missed our pass mark (0.2 eV and 25%, with differences under 50% off and 85% right in sign). RPBE met it. Trends between faces are barely tested. No measured case had a halogen, a precursor or a large ligand, or was on Mo or a silicide.", "A random 162 steps were searched again on PET-MAD alone, about three times as hard and from another seed. In rev-vdW-DF2 its top was over 0.1 eV lower (about 14% of a typical barrier) in 24, and that much higher in 11. Only 10 of the lower ones were converged saddles that lead to the products, and those were at most 0.5 eV lower.", "As a test of the program alone, VASP made r²SCAN+rVV10 single points on the same structures for 1099 steps of smaller fragments without spin. Its barriers differed from our DFT code's by a mean 0.004 eV (0.6% of their mean size), and by at most 0.03."], "outcome": "The top is a saddle that was converged on DFT's forces, with a negative curvature along its mode. DFT relaxations from its two sides gave the structures before and after it. Those could stop at 0.05 eV/Å, so either may be a shelf and no true minimum.", "top_above_the_reactants_eV": {"rev-vdW-DF2": 1.37, "r²SCAN+rVV10": 1.39, "optB88-vdW": 1.45, "RPBE": 1.4, "range": "0.08 eV, 6% of their mean size (0.08 eV without RPBE)"}, "reaction_energy_eV": {"rev-vdW-DF2": 0.12, "r²SCAN+rVV10": 0.03, "optB88-vdW": 0.14, "RPBE": 0.2, "range": "0.17 eV, 139% of their mean size (0.11 eV without RPBE)", "signs": "too near zero to tell"}, "rates": {"about": "By transition-state theory, at kT/h over the highest in free energy of the top and the two sides, with no tunnelling, diffusion or count of equivalent paths. Where two fragments meet, a constant is per site, and is to be multiplied by both coverages. The adsorbate's atoms vibrate harmonically on a rigid slab, with imaginary modes and those under 50 cm⁻¹ raised to that, which understates the entropy of what is loosely bound.", "°C": [200, 300, 400], "forward": {"rev-vdW-DF2_zero_point_change_to_the_top_eV": -0.14, "rev-vdW-DF2_prefactor_over_the_top_at_300_°C_per_s": "4.2e+12", "log10_rate_constant_per_s": {"rev-vdW-DF2": [-0.5, 1.9, 3.5], "r²SCAN+rVV10": [-0.7, 1.7, 3.3], "optB88-vdW": [-1.4, 1.1, 2.9], "RPBE": [-0.8, 1.6, 3.3], "range": [0.9, 0.8, 0.6], "range_without_RPBE": [0.9, 0.8, 0.6]}}, "backward": {"rev-vdW-DF2_zero_point_change_to_the_top_eV": -0.05, "rev-vdW-DF2_prefactor_over_the_top_at_300_°C_per_s": "1.0e+13", "log10_rate_constant_per_s": {"rev-vdW-DF2": [0.2, 2.5, 4.1], "r²SCAN+rVV10": [-1.1, 1.4, 3.2], "optB88-vdW": [-0.5, 1.9, 3.6], "RPBE": [0.7, 2.9, 4.4], "range": [1.8, 1.5, 1.2], "range_without_RPBE": [1.3, 1.1, 0.9]}}}, "in_rev-vdW-DF2": {"apart": {"CH3CH2CH2CH2*": "C to 1 Si", "CH3CH2CH2CH*": "C to 2 Si", "H*": "H to 1 Si"}, "along_the_path": {"before": {"eV_against_the_top_on_the_structures_mesh": -1.33, "parting_C1–H3_Å": 1.1, "bonded": "C to 1 Si"}, "top": {"eV_against_the_top_on_the_structures_mesh": 0.0, "parting_C1–H3_Å": 1.87, "bonded": "C to 1 Ni and 1 Si; H to 1 Ni and 1 Si"}, "after": {"eV_against_the_top_on_the_structures_mesh": -0.12, "parting_C1–H3_Å": 2.68, "bonded": "C to 1 Ni and 1 Si; H to 2 Ni and 1 Si"}}, "at_the_top": {"bonds_to_the_slab_Å": {"C1–Si(s)": [1.84], "C1–Ni(s)": [2.25], "H3–Ni(s)": [1.57], "H3–Si(s)": [1.85]}, "own_bonds_Å": {"C1–C4": 1.51, "C4–C7": 1.54, "C7–C10": 1.53}, "bader_charge_e": -0.94, "bader_charges_e": {"C1": -0.85, "C4": 0.06, "C7": 0.06, "C10": 0.03}, "work_function_eV": {"clean": 4.92, "with_it": 4.48}, "d_band_centre_of_the_bonded_atoms_when_clean_eV": -2.02, "largest_move_of_a_slab_atom_Å": 0.18, "wavenumbers_cm-1": "592i 38 61 97 137 178 234 267 359 439 571 642 754 836 851 946 986 1025 1059 1088 1168 1222 1266 1292 1332 1365 1409 1427 1446 1451 1588 2881 2910 2932 2934 2955 2973 2992 3008", "structure_Å": "C1 0.00 0.00 1.60; H2 -1.00 -0.20 2.00; H3 -0.43 -1.75 1.07; C4 1.07 0.08 2.66; H5 2.00 0.50 2.23; H6 0.73 0.80 3.43; C7 1.40 -1.25 3.35; H8 1.82 -1.94 2.60; H9 2.20 -1.07 4.08; C10 0.21 -1.90 4.05; H11 0.51 -2.82 4.58; H12 -0.24 -1.22 4.79; H13 -0.58 -2.19 3.33; Ni(s) 0.57 -1.38 -0.08; Si(s) 0.00 0.93 0.01; Si(s) -1.65 -2.04 -0.28"}}, "run_times": ["a search for a fragment's poses with the learned potential PET-MAD (103 atoms): 240 s on 16 vCPUs (AMD EPYC).", "a search for a step's saddles with the learned potential PET-MAD (103 atoms): 1,191 s on 16 vCPUs (AMD EPYC).", "rev-vdW-DF2 search for a saddle and its ends in our DFT code, with the learned potential PET-MAD choosing the steps (103 atoms): 793 s on 16 vCPUs (AMD EPYC).", "rev-vdW-DF2 relaxation of a slab in our DFT code (90 atoms): 40 s on 16 vCPUs (AMD EPYC).", "rev-vdW-DF2 single point on a slab in our DFT code, with a search for lower electronic states, 3 runs (90 to 103 atoms): 25 to 375 s each on 16 vCPUs (AMD EPYC).", "r²SCAN+rVV10 single point on a slab in our DFT code, with a search for lower electronic states, 2 runs (90 to 103 atoms): 165 to 171 s each on 16 vCPUs (AMD EPYC).", "optB88-vdW single point on a slab in our DFT code, with a search for lower electronic states, 2 runs (90 to 103 atoms): 38 to 64 s each on 16 vCPUs (AMD EPYC).", "RPBE single point on a slab in our DFT code, with a search for lower electronic states, 2 runs (90 to 103 atoms): 40 to 49 s each on 16 vCPUs (AMD EPYC).", "searches for saddles and their ends with a learned potential, and not DFT (103 atoms): 24 s on one shared H100.", "rev-vdW-DF2 force constants of an adsorbate by finite differences in our DFT code, 3 runs (103 atoms): 317 to 461 s each on 16 vCPUs (AMD EPYC)."]}